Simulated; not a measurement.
{"formula": "Ta3Ge", "space_group": "I-4", "property": "dilute substitutional solute", "of": {"solute": "As"}, "method": {"name": "r²SCAN supercell, relaxed in a fixed cell and corrected for its strain", "program": "dft", "known_error": "In pure non-magnetic metals, plain r²SCAN missed 22 measured heats of solution by 0.13 eV on average and up to 0.5, 32 changes of volume by 0.6 Å³ and up to 3.8, with transition metals' the worst, and 18 bindings with a vacancy by 0.07 eV and up to 0.2, and all three heats at saturation were 0.3 to 0.7 eV too high; no compound was checked."}, "notes": ["One atom of As took the place of one of Ge or Ta in a supercell of 48 atoms that repeats every 10.4 Å, and the atoms were relaxed in the fixed cell. Each of four unlike sites was calculated.", "An element's sites are numbered in the order in which the structure lists them.", "The values leave out spin–orbit coupling.", "The remaining notes are on the crystal's structure and ground state.", "A real form can lie above another if it is made at high pressure or temperature. DFT can also misrank two forms, as r²SCAN puts rutile above anatase, and hcp Co above bcc."], "structure": {"cell": {"a": 10.354, "c": 5.157}, "sites": [["Ta", "8g", 0.0152, 0.1441, 0.2404], ["Ta", "8g", 0.084, 0.5986, 0.0205], ["Ta", "8g", 0.1893, 0.7151, 0.4903], ["Ge", "8g", 0.0271, 0.2093, 0.7366]], "relaxed_in": "r²SCAN", "starting_structure": "a calculated one from the Materials Project"}, "values": {"replaces": "Ge", "heat_of_solution_from_its_element_eV": -1.61, "chemical_potential_of_the_replaced_atom_for_that_heat_from_its_element_eV": -1.24, "heat_of_solution_at_saturation_eV": 0.0, "change_of_volume_Å3_per_solute_atom": -0.8}, "ground_state": {"method": "r²SCAN", "program": "dft", "energy_above_hull_meV_per_atom": 19, "magnetic_order": "none"}, "notes_on_the_results": {"notes": ["Its heat of solution on Ge is −1.61 eV, counted from black As (space group Cmce, not its usual form), so dissolving it gives off heat. That is for the growth of the host that favours the solute most, with a chemical potential, counted from the element at 0 K, of −1.24 eV for Ge, in equilibrium with elemental Ta. The heat would be 1.00 eV on Ta2, 1.21 eV on Ta3 and 1.65 eV on Ta1, in the growth that favours each. So those differences needn't be site preferences. The As prefers the site of Ge to that of Ta2 by 2.70 eV where the host is grown poorest in Ge, and the site of Ge to that of Ta2 by 2.34 eV where it is poorest in Ta. At saturation the heat on Ge is 0.00 eV, with chemical potentials, counted from the elements at 0 K, of −1.34 eV for As and −0.97 eV for Ge, in equilibrium with solid Ta₃As from the Materials Project. With little or no cost even then, it may dissolve far beyond the dilute limit, or form a compound that isn't listed.", "With the As on Ge, relaxing moves the nearest atoms: 9 Ta by under 0.01 Å on average. The As stays on the site, and as nearest neighbours has 9 Ta at 2.62 to 2.93 Å. By the cell's stress and the host's bulk modulus, each atom of As would shrink the crystal by 0.8 Å³, or 5% of a mean atom's volume. This state has no moments, and no run started with one on the solute.", "On Ta2 the As would change the volume by +0.3 Å³, ends 0.60 Å off the site, and has 5 Ta at 2.56 to 2.78 Å and 2 Ge at 3.02 Å. On Ta3 it would change the volume by −1.8 Å³, and has 9 Ta at 2.68 to 3.39 Å and 3 Ge at 2.71 to 3.40 Å. On Ta1 it would change the volume by +3.8 Å³, ends 0.80 Å off the site, and has 5 Ta at 2.54 to 2.86 Å and 2 Ge at 2.54 to 2.74 Å.", "No site between the atoms was calculated. Each cell was relaxed again after the As had been pushed 0.3 Å off its place, so that no symmetry could hold it. That gained no more than 0.02 eV. A lower form may still have been missed. Zero-point motion and the entropy of vibrations are left out.", "The remaining notes are on the crystal's structure and ground state.", "The crystal lies 19 meV per atom above another structure of this formula, one from the Materials Project in space group P4_2/n."]}, "run_times": {"this_property": ["Choice of a supercell: 2 s on 16 vCPUs (AMD EPYC).", "r²SCAN single point (16 atoms, 600 k-points): 93 s on 16 vCPUs (AMD EPYC).", "r²SCAN single point, 10 runs: from 71 s (16 atoms, 600 k-points) to 4.6 min (48 atoms, 200 k-points) on 16 vCPUs (AMD EPYC), summing to 27 min.", "r²SCAN relaxation in a fixed cell, 12 runs (48 atoms, 3×3×3 k-mesh): from 59 s (5 steps) to 93 s (8 steps) on 16 vCPUs (AMD EPYC), summing to 15 min.", "Together these used 12 vCPU-hours.", "Its runs, timed or not, include those on the perfect crystal, but not any shared ones behind its elements' energies and its competing phases."]}}